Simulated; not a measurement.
{"material": "perovskite SrTiO₃ with 1 La for Sr and 1 Al for Ti in 4 formula units, in the lowest arrangement found, as a (001) film clamped to the lattice of SrRuO₃", "wanted": "its permittivity, soft modes and gap, as a capacitor's dielectric", "series": ["perovskite SrTiO₃ with 1 La for Sr and 1 Al for Ti in 4 formula units, in the lowest arrangement found, as a (hkl) film clamped to the lattice of SrRuO₃: the film's plane changes", "perovskite SrTiO₃ with 1 La for Sr and 1 Al for Ti in 4 formula units, in the lowest arrangement found, as a (001) film clamped to the lattice of an electrode: the electrode changes"], "method": "Plane-wave PAW DFT in VASP 6.6.1 (a patched build, r10), at 0 K and without spin, in a neutral periodic cell, Sr₃LaTi₃AlO₁₂. It has a cutoff of 600 eV, mostly the GW potentials, a correction for Pulay stress, and 16 k-points, moved a quarter of a step off Γ. The learned potential PET-MAD searched for distortions from 33 shaken starts, and PBEsol relaxed its lowest minimum. As the cell repeats, its added La and Al atoms form endless rows of sites under 4 Å apart. Each functional relaxed the atoms and the lattice itself, and went on downhill wherever a vibration at Γ was unstable, alone or with a strain, whose stiffness was taken from the learned potential. So only distortions with this cell's period were tried. The film is a bulk cell with no surfaces, which can stretch and shear out of its plane. Its strain is counted from the stress-free cell's lattice in the same functional, made cubic at its own volume, and is positive in tension. The electrode gives only its lattice, which is relaxed in that functional without spin. The misfit is between the two crystals' lattices, each averaged to its ideal phase's symmetry. Force constants are by central differences: along all 57 directions in PBEsol, and along the soft and polar ones (14 in r²SCAN+rVV10 and 14 in the LDA) in the others, with PBEsol's between the rest. Optical permittivities and Born charges are by perturbation theory, which VASP doesn't have for meta-GGAs. So each permittivity that is labelled r²SCAN+rVV10 has that functional's structure and forces, but PBEsol's optical part and Born charges on that structure. For fields of 1 MV/cm, the atoms are relaxed at fixed strain under the field's forces on their zero-field Born charges, with the symmetry that the field leaves. Gaps are on a finer mesh through Γ. A hybrid's is for the r²SCAN+rVV10 structure, as PBEsol's gap there plus the hybrid's change from it on a coarse mesh. The dielectric-dependent hybrid is PBE0 with its share of exact exchange set to 1 over PBEsol's mean optical permittivity there.", "definitions": "Permittivities are relative and at fixed strain, for one domain with classical ions at 0 K, and have no part from moving walls, hopping defects or carriers. a, b and c are the conventional axes of the ideal perovskite structure, as this cell deforms them. Where it shears them, values along a, b and c are along the three perpendicular directions that lie nearest to them. A mean is a third of the trace. A numerical range is for every force constant being 0.1 eV/Å² stiffer or softer, and a permittivity is given as over a value where a direction that carries a dipole is too flat to resolve. The permittivity between two fields is the change in electric displacement over the change in field, each applied to the relaxed cell. An axis's soft mode is the lowest transverse vibration that gives at least a tenth of the ions' permittivity along it, or else the one that gives most. Where several give about a tenth, a slight change in the forces can change which that is. Even with no strain, a film's plane can split equal vibrations, and so their share. A negative frequency is an imaginary one. A polar distortion is one that allows a polarisation which the ions on their ideal sites wouldn't, and may be only a dopant's off-centring. Shifts are from the nearest ideal sites, less the anions' mean shift. Their polarisation has no part from the electrons, and includes that of the atoms that move around a dopant or vacancy, which isn't ferroelectricity. Space groups hold within 0.012 Å, and coordinations are Hoppe's effective ones. A cell's framework is the bonds of the cations on Ti's sites, up to 1.3 times each one's mean length. The cell counts as its phase while it keeps most of the ideal framework's bonds, gains few others, and keeps roughly its shape, so it may be tilted, distorted, or rebuilt around a dopant.", "known_errors": ["Against measurements, where the first method is judged by marks that were set beforehand. In these checks alone, a cell with any polar distortion counts as having a 1/ε of 0, since none of the measured crystals is ferroelectric.", "1/ε of titanates and KTaO₃ at room temperature, in r²SCAN+rVV10, PBEsol and the LDA: 5 values are off by a mean 46%, 61% and 32%, or with signs −43%, −61% and −12% (mark 20%). That misses. Scored again afterwards, with each polar cell's own permittivity: 5 values are off by a mean 36%, 42% and 32%, or with signs −33%, −41% and −12%.", "1/ε of rutile, titanates and BaZrO₃ under 50 K, in r²SCAN+rVV10, PBEsol and the LDA: 6 values are off by a mean 32%, 49% and 31%, or with signs −27%, −49% and −2.7% (mark 20%). That misses.", "1/ε between undoped oxides or their axes, in r²SCAN+rVV10, PBEsol and the LDA: 20 changes are off by 23%, 24% and 26% of their mean size (mark 50%); the sign is right in 20, 20 and 20 of 20 (mark 80%). That passes. Scored again afterwards, with each polar cell's own permittivity: 20 changes are off by 24%, 26% and 26% of their mean size; the sign is right in 20, 19 and 20 of 20.", "1/ε with doping or alloying, in rutile, perovskites and MgO, where Al in rutile has only a sign, in r²SCAN+rVV10, PBEsol and the LDA: 7 changes are off by 132%, 122% and 136% of their mean size (mark 50%); the sign is right in 8, 5 and 7 of 10 (mark 80%). That misses. Scored again afterwards, with each polar cell's own permittivity: 7 changes are off by 62%, 72% and 63% of their mean size; the sign is right in 8, 6 and 7 of 10.", "Whether a crystal, alloy or strained film is ferroelectric when cold, in r²SCAN+rVV10, PBEsol and the LDA: it's right in 17, 15 and 17 of 19 (mark 80%). That passes.", "Anatase's soft mode under strain, with no measurement on strained rutile, in r²SCAN+rVV10, PBEsol and the LDA: 3 changes are off by 113%, 121% and 62% of their mean size (mark 50%); the sign is right in 3, 3 and 3 of 3 (mark 100%). That misses.", "SrTiO₃'s permittivity between ±1 MV/cm at room temperature, from a fit that is probably extrapolated, and which of two directions in rutile a field lowers more, in r²SCAN+rVV10, PBEsol and the LDA: 1 value is off by 39%, 54% and 17%, or with signs 39%, 54% and 17% (mark 30%); the sign is right in 1, 1 and 1 of 1 (mark 100%). That misses.", "Undoped oxides' soft modes at room temperature, in r²SCAN+rVV10, PBEsol and the LDA: 11 values are off by a mean 17%, 27% and 15%, or with signs −14%, −27% and −9% (mark 15%). That misses.", "Lattice constants from rutile to RuO₂, IrO₂ and SnO₂, in r²SCAN+rVV10, PBEsol and the LDA: 6 changes are off by 10%, 17% and 16% of their mean size (mark 20%); the sign is right in 6, 6 and 6 of 6 (mark 100%). That passes.", "Undoped oxides' lattice constants at room temperature, in r²SCAN+rVV10, PBEsol and the LDA: 12 values are off by a mean 0.2%, 0.3% and 1.2%, or with signs −0.2%, −0.3% and −1.2% (mark 0.5%). That passes.", "Undoped oxides' optical permittivity, which for the first method is PBEsol's on its structure, in r²SCAN+rVV10, PBEsol and the LDA: 7 values are off by a mean 15%, 16% and 15%, or with signs 15%, 16% and 15% (mark 10%). That misses.", "Undoped oxides' gaps, mostly optical ones, in HSE06, the dielectric-dependent hybrid, r²SCAN+rVV10, PBEsol and the LDA: 18 values are off by a mean 8%, 6%, 29%, 42% and 40%, or with signs −2.6%, 3.0%, −29%, −42% and −40% (mark 10%); 11 changes are off by 38%, 20%, 38%, 48% and 43% of their mean size (mark 50%); the sign is right in 10, 11, 10, 9 and 10 of 11 (mark 80%). That passes.", "Undoped SrTiO₃ is slightly ferroelectric here in r²SCAN+rVV10 and PBEsol, but not in the LDA, so a change that undoes this can raise its permittivity. The real crystal isn't polar even when cold, because of its ions' quantum motion, which is left out here.", "A ferroelectric cell's permittivity is that of one frozen domain. So a dopant or strain that makes it more polar can lower it here, and yet raise it at room temperature, by bringing the Curie point nearer. No such permittivity has a check against measurements.", "A finer k-mesh moved a soft mode's force constant by up to 0.1 eV/Å² in rutile, anatase and SrTiO₃, which is about 3% of a permittivity of 100, and 30% of one of 1,000. Equivalent axes can differ by as much. Four cases were repeated whole on finer meshes, which moved their gaps by under 1%.", "In the first 63 repeats in Quantum ESPRESSO, with other potentials, PBEsol's 1/ε differed by a median 3%. Soft crystals differed more: KTaO₃'s permittivity was about 330 here and 2,500 there, and BaO's 109 and 75.", "A doped cell is one arrangement, and not an average over them. So the arrangement, and the cell's shape, can decide the sign of a change, and of a trend with the share.", "The learned potential slightly favours polar forms. Of the first 135 cells that were searched again from another seed, two ended lower, by 1 and 4 meV per formula unit. "], "doubts": ["Some of these results are doubtful; see the notes after them."], "static_permittivity_normal_to_the_film": {"r²SCAN+rVV10": 56.5, "LDA": 53.0}, "mean_static_permittivity": {"r²SCAN+rVV10": 185, "LDA": 130}, "principal_static_permittivities": {"r²SCAN+rVV10": [55.9, 167, 333], "LDA": [51.7, 133, 205]}, "optical_permittivity_along_a_b_c": {"LDA": [5.63, 5.77, 5.72]}, "normal to the film": {"static_permittivity's_numerical_range": {"r²SCAN+rVV10": [54.8, 60.2], "LDA": [51.3, 57.3]}, "permittivity_between_fields_of_±1_MV_per_cm": {"r²SCAN+rVV10": 56.3, "LDA": 52.8}, "polarisation_gained_in_each_field_uC_per_cm2": {"r²SCAN+rVV10": [4.87, 4.92], "LDA": [4.55, 4.63]}, "energy_stored_in_each_field_J_per_cm3": {"r²SCAN+rVV10": [2.41, 2.46], "LDA": [2.26, 2.32]}}, "soft_mode_along_a_b_c_per_cm": {"r²SCAN+rVV10": [37, 54, 168], "LDA": [37, 61, 284]}, "its_share_of_the_ions'_permittivity": {"r²SCAN+rVV10": [0.17, 0.29, 0.14], "LDA": [0.16, 0.19, 0.12]}, "gap_eV": {"r²SCAN+rVV10": 2.32, "LDA": 1.96, "HSE06": 3.45, "dielectric-dependent hybrid": 3.51}, "dielectric-dependent_hybrid's_share_of_exact_exchange": 0.175, "space_group": {"r²SCAN+rVV10": "P1, with a polar distortion", "PBEsol": "P1, with a polar distortion", "LDA": "P1, with a polar distortion"}, "a_b_c_A": {"r²SCAN+rVV10": [3.91, 3.91, 3.842], "LDA": [3.864, 3.864, 3.808]}, "angles_deg": {"r²SCAN+rVV10": [90.1, 90.0, 90.0], "LDA": [90.2, 89.9, 90.0]}, "volume_per_formula_unit_A3": {"r²SCAN+rVV10": 58.72, "LDA": 56.86}, "mean_polar_shift_of_Ti_along_a_b_c_A": {"r²SCAN+rVV10": [-0.006, -0.03, -0.007], "LDA": [-0.005, -0.02, -0.007]}, "polarisation_of_the_ions'_shifts_by_formal_charges_uC_per_cm2": {"r²SCAN+rVV10": 4.4, "LDA": 3.3}, "mean_angle_at_the_anions_that_join_octahedra_deg": {"r²SCAN+rVV10": 170.6, "LDA": 168.9}, "as_a_film": {"normal_along_a_b_c": [0.0, 0.0, 1.0], "electrode's_a_A": {"r²SCAN+rVV10": [3.91], "LDA": [3.864]}, "strain_of_a_that_sets_the_plane_percent": {"r²SCAN+rVV10": [1.15], "LDA": [1.01]}, "mean_stress_in_the_plane_GPa": {"r²SCAN+rVV10": 4.1, "LDA": 3.9}, "energy_over_the_stress-free_cell_meV_per_formula_unit": {"r²SCAN+rVV10": 23.3, "LDA": 20.6}}, "what_explains_them_in_r²SCAN+rVV10": {"by_element": {"Sr": {"mean_bond_A": 2.732, "shortest_bond_A": 2.577, "coordination": 11.3, "largest_shift_A": 0.07}, "La": {"mean_bond_A": 2.675, "shortest_bond_A": 2.551, "coordination": 10.9, "largest_shift_A": 0.1}, "Ti": {"mean_bond_A": 1.954, "shortest_bond_A": 1.913, "coordination": 6.0, "largest_shift_A": 0.04}, "Al": {"mean_bond_A": 1.933, "shortest_bond_A": 1.912, "coordination": 6.0, "largest_shift_A": 0.01}, "O": {"largest_shift_A": 0.28}}, "framework's_bonds": {"ideal": 24, "lost": 0, "new": 0}, "valence_edge": {"over_the_mean_potential_at_the_oxygen_cores_eV": 122.16, "elements'_shares": {"O": 0.97}}, "conduction_edge": {"over_the_mean_potential_at_the_oxygen_cores_eV": 124.48, "elements'_shares": {"Ti": 0.95}}}, "changes": {"from": "perovskite SrTiO₃ with 1 La for Sr and 1 Al for Ti in 4 formula units, in the lowest arrangement found, as a (001) film at 0% biaxial strain", "1000 over the static permittivity normal to the film": {"r²SCAN+rVV10": 1.2, "LDA": 0.4, "methods_agree_on_the_sign": "too close to tell"}, "1000 over the mean static permittivity": {"r²SCAN+rVV10": -1.0, "LDA": -2.6, "methods_agree_on_the_sign": "yes"}, "the permittivity between fields of ±1 MV/cm normal to the film": {"r²SCAN+rVV10": -3.7, "LDA": -1.0, "methods_agree_on_the_sign": "too close to tell"}, "the gap, in eV": {"r²SCAN+rVV10": -0.04, "LDA": -0.06, "HSE06": -0.04, "dielectric-dependent hybrid": -0.05, "methods_agree_on_the_sign": "too close to tell"}}, "second_code": {"method": "PBEsol in Quantum ESPRESSO 7.5, with PseudoDojo's norm-conserving potentials at 100 Ry, on VASP's PBEsol structure and k-points. It has its own optical permittivity, Born charges and forces, with the ions free only along VASP's responses to fields. A negative inverse means that this structure is unstable there.", "1000_over_each_principal_static_permittivity": {"VASP": [1.6, 7.3, 16.4], "Quantum ESPRESSO": [1.9, 7.6, 16.8]}, "mean_optical_permittivity": {"VASP": 5.68, "Quantum ESPRESSO": 5.62}, "its_pressure_less_VASP's_GPa": -0.5}, "r²SCAN+rVV10_structure": {"cell_A": [[3.91, 3.91, 0.0], [3.91, -3.91, 0.0], [-0.006, 0.017, -7.683]], "fractional_positions": {"Sr": "0.9975 0.0026 0.4938; 0.0002 0.9987 0.0085; 0.5014 0.4984 0.0062", "La": "0.4935 0.5057 0.4895", "Ti": "0.9967 0.5034 0.7533; 0.4955 0.0024 0.7511; 0.4984 0.0004 0.2482", "Al": "0.9995 0.5003 0.2501", "O": "0.0322 0.5104 0.4978; 0.9793 0.4878 0.0018; 0.2325 0.2277 0.7536; 0.4776 0.9812 0.5005; 0.2552 0.2579 0.2491; 0.5268 0.0122 0.9990; 0.2753 0.7263 0.7636; 0.2475 0.7500 0.2359; 0.7250 0.2740 0.7244; 0.7696 0.7677 0.7411; 0.7509 0.2529 0.2715; 0.7455 0.7403 0.2608"}}, "notes_on_the_results": {"doubts": ["In PBEsol a vibration that carries a dipole is so soft that the static permittivity normal to the film is uncertain by more than 20%.", "The dopants have one of several orientations to the film, the same at every strain. In the stress-free cell, PBEsol's permittivity is 68.8 normal to this plane, and 68.8 to 189 over the planes that are equivalent without dopants or distortions.", "In r²SCAN+rVV10, PBEsol and the LDA the cell is polar, so its permittivity may be a frozen ferroelectric's, and far from that at room temperature."]}, "run_times": ["a search with the learned potential PET-MAD, 3 runs (20 atoms): 79 to 144 s each on 16 vCPUs (AMD EPYC, Intel Xeon).", "PBEsol permittivity and Born charges by perturbation theory in Quantum ESPRESSO (20 atoms): 1,739 s on 16 vCPUs (AMD EPYC).", "PBEsol forces on displaced atoms in Quantum ESPRESSO, 3 runs (20 atoms): 317 to 562 s each on 16 vCPUs (AMD EPYC, Intel Xeon)."]}